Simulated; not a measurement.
{"step": "Ni(CH3CH(CH3)NC(CH3)NC(CH3)CH3)(iPr-amd)* → Ni(iPr-amd)* + CH3CH(CH3)NC(CH3)NC(CH3)CH3*", "abbreviations": {"iPr-amd": "N,N'-diisopropylacetamidinate, C8H17N2"}, "face": "NiAl(100)", "about": "Part of a network of reactions for the thermal atomic layer deposition of NiAl on itself. The slab was cut from the crystal at rev-vdW-DF2's lattice (a = 2.881 Å), and is 8.6 Å thick, with its lowest 57% of atoms held and Al outermost. In rev-vdW-DF2 its surface energy is 26% above that of the lowest face that was tried, (110), at chemical potentials midway between those of the film's equilibria with its two neighbouring solids. In rev-vdW-DF2's tests of this slab with Cl, CO and an adatom, a finer k-mesh than the energies' moved an energy of adsorption by up to 0.02 eV (1.4%), a wider cell (where the site was the same) by 0.007 eV (0.4%), and more held layers by 0.03 eV (1.9%), where the percentages are of those energies' mean size.", "method": "Plane-wave PAW DFT in our DFT code. rev-vdW-DF2 made the structures and vibrations, from starts that learned potentials proposed, and r²SCAN+rVV10, optB88-vdW and RPBE are single points on those structures. optB88-vdW is close kin to rev-vdW-DF2, so their agreement shows little, and RPBE has no dispersion, so it binds large fragments too weakly. A star marks what is adsorbed. Each fragment is alone in its cell on a clean face, where a film that grows is crowded and rough. Energies are electronic, with no zero-point energy unless they say so. The slab is Al72Ni54, with its lowest 72 atoms held, in a cell of 1.49 nm² by 27.5 Å, with a dipole correction. Its k-mesh is 2×2 shifted for structures and 3×3 shifted for energies, which are extrapolated from a Gaussian smearing of 0.2 eV. Each energy had a search for lower electronic states. rev-vdW-DF2's also tested for a magnet, and the other methods have spin only where it found one. Wavenumbers are with the slab held still, so by the reduced mass the stretch of a bond to one of its atoms is too low, by up to about half where that atom is much the lighter. Reactants and products are each at their lowest found, and apart, from runs that aren't among those timed here. Atoms count as bonded within 1.22 times the sum of their covalent radii plus 0.1 Å, and hollows of different stacking aren't told apart.", "search": "The learned potential PET-MAD began 32 scans, and refined the lowest, which it also tried at 24 other places. Another learned potential climbed from 32 copies of the lowest tops. DFT tried 3 of the lowest paths, and a lower one may exist. Moves between sites and conformers are taken to be faster than the step. One calculator jumped between all these structures, which is the likely cause of any warning on its trajectory's energy.", "known_errors": ["Against 15 barriers of small molecules on Ru, Rh, Ir and NiAl, derived from measurements (three are those of functionals that match molecular beams, one of them RPBE), the mean absolute error was 0.41 eV (46% of the mean size) in rev-vdW-DF2, 0.50 (55%) in r²SCAN+rVV10, 0.35 (39%) in optB88-vdW and 0.16 (18%) in RPBE. On average rev-vdW-DF2 put the 7 from the gas 0.56 eV (77%) too low, the 5 splittings on the surface 0.29 eV (31%) too low and the 3 recombinations 0.28 eV (22%) too high. In rev-vdW-DF2, 29 differences between them of over 0.2 eV (0.87 on average) were 58% off, and 86% had the right sign. So rev-vdW-DF2 missed our pass mark (0.2 eV and 25%, with differences under 50% off and 85% right in sign). RPBE met it. Trends between faces are barely tested. No measured case had a halogen, a precursor or a large ligand, or was on Mo or a silicide.", "In all 26 whole reactions that were checked against tabulated enthalpies (of metal halides, carbonyls and RuO₄), all four methods put the way from the gaseous precursor to the film too far uphill, by a mean 1.6 to 1.9 eV a molecule (47% to 57% of the mean size). Their spread doesn't show this error, and how it's shared among the steps is unknown.", "A random 162 steps were searched again on PET-MAD alone, about three times as hard and from another seed. In rev-vdW-DF2 its top was over 0.1 eV lower (about 14% of a typical barrier) in 24, and that much higher in 11. Only 10 of the lower ones were converged saddles that lead to the products, and those were at most 0.5 eV lower.", "As a test of the program alone, VASP made r²SCAN+rVV10 single points on the same structures for 1099 steps of smaller fragments without spin. Its barriers differed from our DFT code's by a mean 0.004 eV (0.6% of their mean size), and by at most 0.03."], "outcome": "On the lowest proposed path DFT couldn't converge this step's saddle, so the barrier is only an estimate, which may be too high or too low. The top is no stationary point: DFT relaxed it with its reacting coordinates held where PET-MAD's path was highest, and with springs on any other bond within the adsorbate that was about to part. ", "reaction_energy_eV": {"rev-vdW-DF2": -1.29, "r²SCAN+rVV10": -1.38, "optB88-vdW": -1.28, "RPBE": -1.68, "range": "0.40 eV, 28% of their mean size (0.10 eV without RPBE)", "signs": "agree"}, "in_rev-vdW-DF2": {"apart": {"Ni(CH3CH(CH3)NC(CH3)NC(CH3)CH3)(iPr-amd)*": "Ni to 4 Al; C to 1 Al; N to 1 Al (×4)", "Ni(iPr-amd)*": "Ni to 4 Al and 1 Ni; C to 1 Al; N to 1 Al; N to 2 Al", "CH3CH(CH3)NC(CH3)NC(CH3)CH3*": "C to 1 Al; N to 1 Al (×2)"}, "at_the_top": {"bonds_to_the_slab_Å": {"Ni1–Al(s)": [2.31, 2.31, 2.44, 2.51], "Ni1–Ni(s)": [2.59], "C6–Al(s)": [2.09], "N11–Al(s)": [2.13, 2.35], "N17–Al(s)": [2.09, 2.48], "N33–Al(s)": [2.0], "N44–Al(s)": [1.99]}, "own_bonds_Å": {"C2–C6": 1.52, "C6–C7": 1.53, "C6–N11": 1.5, "N11–C12": 1.34, "C12–C13": 1.51, "C12–N17": 1.37, "N17–C18": 1.49, "C18–C20": 1.53, "C18–C24": 1.53, "C28–C32": 1.51, "C32–N33": 1.33, "N33–C34": 1.5, "C34–C36": 1.53, "C34–C40": 1.53, "Ni1–N44": 2.17, "C32–N44": 1.38, "N44–C45": 1.51, "C45–C47": 1.53, "C45–C51": 1.53}, "bader_charge_e": -4.16, "bader_charges_e": {"Ni1": -1.28, "C2": -0.0, "C6": -0.21, "C7": -0.01, "N11": -1.35, "C12": 0.91, "C13": 0.03, "N17": -1.36, "C18": 0.3, "C20": 0.01, "C24": 0.01, "C28": 0.01, "C32": 0.96, "N33": -1.35, "C34": 0.3, "C36": 0.02, "C40": 0.01, "N44": -1.29, "C45": 0.3, "C47": 0.01, "C51": 0.01}, "work_function_eV": {"clean": 4.24, "with_it": 2.92}, "d_band_centre_of_the_bonded_atoms_when_clean_eV": -1.97, "largest_move_of_a_slab_atom_Å": 0.24, "structure_Å": "Ni1 0.00 0.00 1.25; C2 0.29 4.97 2.69; H3 0.23 4.75 3.78; H4 0.26 6.07 2.60; H5 -0.63 4.57 2.23; C6 1.55 4.39 2.09; C7 2.77 4.96 2.82; H8 2.86 6.03 2.53; H9 3.72 4.48 2.53; H10 2.69 4.95 3.92; N11 1.48 2.92 1.82; C12 2.31 2.13 2.51; C13 2.47 2.39 3.99; H14 2.38 1.45 4.54; H15 1.67 3.06 4.33; H16 3.43 2.85 4.27; N17 2.96 1.11 1.88; C18 3.81 0.17 2.68; H19 4.32 -0.41 1.88; C20 4.95 0.80 3.49; H21 5.75 0.06 3.60; H22 4.65 1.11 4.50; H23 5.37 1.67 2.97; C24 3.00 -0.86 3.46; H25 2.19 -1.27 2.83; H26 3.66 -1.70 3.75; H27 2.55 -0.46 4.38; C28 -1.98 -1.47 4.03; H29 -2.75 -1.80 4.73; H30 -1.25 -2.30 3.92; H31 -1.44 -0.63 4.46; C32 -2.51 -1.14 2.66; N33 -3.35 -1.95 2.04; C34 -4.00 -3.10 2.75; H35 -4.49 -3.65 1.93; C36 -5.13 -2.62 3.66; H37 -5.68 -3.49 4.05; H38 -5.84 -2.01 3.07; H39 -4.78 -2.02 4.51; C40 -3.09 -4.15 3.40; H41 -2.17 -4.30 2.82; H42 -3.63 -5.11 3.39; H43 -2.82 -3.93 4.44; N44 -2.02 0.00 2.05; C45 -2.12 1.26 2.87; H46 -2.10 2.05 2.10; C47 -3.47 1.38 3.58; H48 -3.59 2.40 3.98; H49 -4.29 1.19 2.88; H50 -3.56 0.67 4.43; C51 -0.94 1.56 3.80; H52 0.00 1.18 3.37; H53 -0.83 2.65 3.91; H54 -1.06 1.15 4.81; Ni(s) 0.15 0.22 -1.34; Al(s) 0.28 2.26 0.19; Al(s) 2.17 0.22 0.16; Al(s) -1.98 0.21 0.07; Al(s) 0.19 -1.97 0.06; Al(s) 2.08 4.36 0.06; Al(s) 4.18 2.15 -0.01; Al(s) -3.84 -1.87 0.10"}}, "run_times": ["a search for a fragment's poses with the learned potential PET-MAD (180 atoms): 1,926 s on 16 vCPUs (AMD EPYC).", "a search for a step's saddles with the learned potential PET-MAD (180 atoms): 4,690 s on 16 vCPUs (Intel Xeon).", "rev-vdW-DF2 search for a saddle and its ends in our DFT code, with the learned potential PET-MAD choosing the steps, 2 runs (180 atoms): 1,460 to 3,332 s each on 16 vCPUs (AMD EPYC, Intel Xeon).", "rev-vdW-DF2 relaxation of a slab in our DFT code (126 atoms): 69 s on 16 vCPUs (Intel Xeon).", "rev-vdW-DF2 single point on a slab in our DFT code, with a search for lower electronic states, 3 runs (126 to 180 atoms): 41 to 721 s each on 16 vCPUs (AMD EPYC).", "r²SCAN+rVV10 single point on a slab in our DFT code, with a search for lower electronic states, 2 runs (126 to 180 atoms): 311 to 686 s each on 16 vCPUs (Intel Xeon).", "optB88-vdW single point on a slab in our DFT code, with a search for lower electronic states, 2 runs (126 to 180 atoms): 200 to 259 s each on 16 vCPUs (Intel Xeon).", "RPBE single point on a slab in our DFT code, with a search for lower electronic states, 2 runs (126 to 180 atoms): 89 to 196 s each on 16 vCPUs (AMD EPYC, Intel Xeon).", "searches for saddles and their ends with a learned potential, and not DFT (180 atoms): 51 s on one shared H100.", "rev-vdW-DF2 force constants of an adsorbate by finite differences in our DFT code, 9 runs (180 atoms): 1,292 to 2,218 s each on 16 vCPUs (AMD EPYC, Intel Xeon)."]}